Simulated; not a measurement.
{"what": "The passage of one H₂O molecule from the gas through monolayer 1H-WSe₂ with two Se vacancies, one in each face and as close as they can be.", "series": ["Gases through monolayer 1H-WSe₂ with two Se vacancies, one in each face and as close as they can be (the gas changes)", "H₂O through openings in monolayer 1H-WSe₂ (the opening changes)", "H₂O through sheets with two chalcogen vacancies, one in each face and as close as they can be (the sheet changes)"], "method": "Plane-wave PAW DFT in VASP 6.6.1, with Gaussian smearing of 0.01 eV, and a correction of the energy for the cell's dipole. Structures, and every value that names no other method, are from r²SCAN+rVV10 on Γ alone, at its own lattice constant. Structures, paths and vibrations are on quicker settings (450 eV, coarser grids and softer datasets), and the values under energies are single points at 500 eV. At each minimum and top the next lower total moment was tried too. So was the next higher, if the free guest and the empty sheet have that much, if moments were opposed, or if the gap for turning a spin was under 1.2 eV. Where a low-lying state had two or more unpaired electrons on separate atoms, one start with those opposed was tried as well. The values of HSE06+D3(BJ), rev-vdW-DF2, RPBE+D3(0) are single points at those structures, from r²SCAN+rVV10's lowest spin state and any of another total within 0.4 eV, and not their own minima or saddles. D3 is added by the library dftd3, with no three-body term. Each value under energies includes the change that r²SCAN+rVV10 gave on a shifted 2×2 k-mesh. The periodic cell is neutral, with one guest, and the sheet free-standing, with no substrate or field. Spin is collinear, with no spin–orbit coupling. Energies are static, with no zero-point or thermal terms, except where they say so.", "search": "The learned potential PET-MAD-S 1.6 proposed the structures. It relaxed the gas from 36 random places and turns within the sheet, each at a fixed height and within 2.1 Å of the defect's middle, and from ten above it. From 4 of the lowest of those in which the gas and the sheet stayed whole, it pulled the gas out to both sides, which gave no whole way through. For its well, r²SCAN+rVV10 also relaxed the gas from just over that middle, in two turns. Minima were relaxed in r²SCAN+rVV10 with every atom free and the cell fixed. No way was tried on which the gas comes out in pieces or changes atoms with the sheet, and reactions weren't searched for, so a lower route or minimum may exist.", "lab_check": "This kind missed four of its five marks against measurements, in r²SCAN+rVV10, one of them only for want of two rates. The barriers out of bilayer silica's cage for Ar, Kr and Xe are 1% under, 11% over and 22% over those that we infer from release temperatures on Ru (Zhong et al., Adv. Funct. Mater. 29, 1806583), so their rise from Ar to Xe is 57% too steep. Ten wells on graphene are 19% deeper in all than values scaled from graphite's, and neon's twice as deep. Three wells' heights are within 4%. Of twelve measured limits on rates through perfect sheets, ten are met, and for two we have no rate. We found no measured barrier for a known vacancy, boundary or hole, so those are unchecked.", "known_errors": "The search can miss a lower path or minimum. Eight random cases were searched again, harder and from another seed: seven gave the same within 2 meV, and one a top 16% higher. In cells 1.8 times as large, three cases on graphene and h-BN had tops and wells within 7%. The other functionals are at the main one's lattice constant, so part of their spread is strain. In graphene and h-BN, RPBE gains about 0.8 eV for each Å by which the sheet's bonds lengthen in all, which can be most of a low barrier, and rev-vdW-DF2 a third of that. On the chalcogenides that turns the relaxations' noise into up to 0.01 eV, or all of helium's well. ", "definitions": "Energies count from the free, relaxed gas and the empty sheet, unless they say otherwise. The path runs from above the sheet to below it. A height is that of the gas's centre of mass over the sheet's middle plane, as that lies about the opening. A well is a minimum in which the gas is whole, and none of its atoms lies within 1.2 times their covalent radii's sum of one of the sheet's. A minimum that fails that test counts as bonded, but for a noble gas's. The energy that is simply called the well's is that of the lowest before the path's first hump, or where the faces are alike, of any deeper one after its last, whose mirror image would come first. One within the opening is any between the first and last humps, and can lie outside the sheet. The contacts are the shortest, and the tightest for the atoms' covalent radii, and needn't be whole shells. An element's widening is the mean move, away from the gas and within the sheet's plane, of its atom that is nearest to the gas and any up to 0.3 Å further. A tilt is the angle of the line from its O to the mean of its H from the upward normal.", "empty_sheet": {"cell": "W27Se52", "lattice_constant_A": 3.304, "faces_are_alike": true, "widest_straight_channel_radius_to_the_nuclei_A": 1.79, "cell_moment_muB": 0, "gap_between_the_cells_levels_at_Γ_eV": {"r²SCAN+rVV10": 1.29, "HSE06+D3(BJ)": 1.69}, "about": "It was relaxed from the lowest form that an earlier search, in our DFT code, had found from starts near the plain cut. One whose atoms have hopped to other sites could be lower.", "largest_move_as_the_opening_relaxed_A": 0.29}, "free_gas": {"bonds_A": ["O–H 0.964", "O–H 0.964"], "moment_muB": 0}, "outcome": "There is no barrier to give, as the learned potential found no way on which the gas came through whole and left the sheet's atoms in their places. DFT didn't test that. The search met a minimum in which the gas has broken, 2.26 eV under the free gas in r²SCAN+rVV10, which includes any change in the sheet's own form. The barrier to that wasn't calculated.", "energies": {"well_over_the_free_gas_eV": {"r²SCAN+rVV10": -0.272, "HSE06+D3(BJ)": -0.283, "rev-vdW-DF2": -0.249, "RPBE+D3(0)": -0.332}, "bonded_minimum_over_the_free_gas_eV": {"r²SCAN+rVV10": -2.26, "HSE06+D3(BJ)": -2.25, "rev-vdW-DF2": -2.17, "RPBE+D3(0)": -1.81}}, "agreement": {"well_over_the_free_gas": "The 4 functionals span 0.083 eV (31% of r²SCAN+rVV10's value), and agree on the sign."}, "well": {"height_A": 3.63, "from_the_axis_A": 0.13, "tilt_degrees": 117, "own_bonds_A": ["O–H 0.965", "O–H 0.972"], "closest_contacts_A": ["H to W 3.15", "H to W 3.16", "H to W 3.16"], "bader_charge_e": -0.05, "largest_move_of_a_sheet_atom_A": 0.01, "cell_moment_muB": 0, "gap_between_the_cells_levels_at_Γ_eV": {"r²SCAN+rVV10": 1.28, "HSE06+D3(BJ)": 1.66}}, "bonded_minimum": {"height_A": 0.77, "from_the_axis_A": 0.01, "tilt_degrees": 174, "own_bonds_A": ["O–H 2.392", "O–H 2.400"], "closest_contacts_A": ["O to W 2.01", "O to W 2.08", "O to W 2.08", "H to W 1.77", "H to W 1.77", "H to W 2.02"], "bader_charge_e": -1.78, "largest_move_of_a_sheet_atom_A": 0.24, "cell_moment_muB": 0, "gap_between_the_cells_levels_at_Γ_eV": {"r²SCAN+rVV10": 1.24, "HSE06+D3(BJ)": 1.59}}, "structures": {"about": "Cartesian positions in Å, from r²SCAN+rVV10, of the guest and then of 24 of the sheet's atoms about its way.", "cell": [[14.869, 8.585, 0.0], [-14.869, 8.585, 0.0], [0.0, 0.0, 17.0]], "empty": ["W 3.25 -1.88 0.00", "W 1.40 0.81 0.00", "Se 3.16 0.02 1.65", "Se 3.16 0.02 -1.65", "W 4.90 0.95 0.00", "W -1.40 0.81 0.00", "W -3.28 3.76 0.00", "Se -1.60 2.73 1.65", "Se -1.60 2.73 -1.65", "W 0.00 3.75 0.00", "Se 1.60 2.73 1.65", "Se 1.60 2.73 -1.65", "W 3.28 3.76 0.00", "W -1.62 -4.72 0.00", "W -3.25 -1.88 0.00", "Se -1.56 -2.75 1.65", "Se -1.56 -2.75 -1.65", "W 1.62 -4.72 0.00", "W 0.00 -1.62 0.00", "Se 1.56 -2.75 1.65", "Se 1.56 -2.75 -1.65", "W -4.90 0.95 0.00", "Se -3.16 0.02 1.65", "Se -3.16 0.02 -1.65"], "well": ["O -0.04 -0.18 3.66", "H -0.05 0.68 4.09", "H -0.02 0.01 2.71", "W 3.25 -1.88 0.00", "W 1.40 0.81 0.00", "Se 3.16 0.02 1.65", "Se 3.16 0.02 -1.65", "W 4.90 0.95 0.00", "W -1.40 0.81 0.00", "W -3.28 3.76 0.00", "Se -1.60 2.73 1.65", "Se -1.60 2.73 -1.65", "W 0.00 3.75 0.00", "Se 1.60 2.73 1.65", "Se 1.60 2.73 -1.65", "W 3.28 3.76 0.00", "W -1.62 -4.72 0.00", "W -3.25 -1.88 0.00", "Se -1.56 -2.75 1.65", "Se -1.57 -2.75 -1.65", "W 1.62 -4.72 0.00", "W 0.00 -1.62 0.00", "Se 1.56 -2.75 1.65", "Se 1.56 -2.75 -1.65", "W -4.90 0.95 0.00", "Se -3.16 0.02 1.65", "Se -3.16 0.02 -1.65"], "bonded_minimum": ["O 0.01 -0.01 1.00", "H -0.61 -0.65 -1.22", "H 0.27 0.85 -1.22", "W 3.24 -1.87 -0.02", "W 1.53 1.01 0.00", "Se 3.21 0.01 1.67", "Se 3.19 0.06 -1.65", "W 4.91 0.96 0.01", "W -1.44 0.83 -0.11", "W -3.26 3.77 -0.03", "Se -1.60 2.73 1.60", "Se -1.58 2.80 -1.69", "W 0.04 3.80 0.00", "Se 1.64 2.84 1.70", "Se 1.67 2.88 -1.67", "W 3.30 3.82 0.02", "W -1.65 -4.77 0.02", "W -3.27 -1.93 0.00", "Se -1.64 -2.84 1.70", "Se -1.66 -2.89 -1.67", "W 1.62 -4.73 0.01", "W -0.11 -1.83 0.01", "Se 1.60 -2.79 1.67", "Se 1.55 -2.79 -1.65", "W -4.90 0.94 -0.03", "Se -3.17 0.02 1.60", "Se -3.22 -0.03 -1.69"]}, "run_times": ["r²SCAN+rVV10 relaxations of the perfect sheet's unit in VASP, at eight lattice constants (3 atoms): 619 s on 32 vCPUs (AMD EPYC).", "r²SCAN+rVV10 relaxation in VASP, with any trials of other spin states, 6 runs (79 to 82 atoms): 591 to 5,519 s each on 32 vCPUs (AMD EPYC, Intel Xeon).", "r²SCAN+rVV10 relaxation in VASP, with any trials of other spin states (3 atoms): 185 s on 8 vCPUs (AMD EPYC).", "a search for resting places and paths, by the learned potential PET-MAD-S 1.6 (82 atoms): 667 s on 8 vCPUs (AMD EPYC).", "single points in VASP, with any trials of other spin states, by r²SCAN+rVV10, rev-vdW-DF2, RPBE+D3(0), 3 runs (79 to 82 atoms): 3,342 to 5,104 s each on 16 vCPUs (AMD EPYC, Intel Xeon).", "single points in VASP, with any trials of other spin states, by r²SCAN+rVV10, HSE06+D3(BJ), 3 runs (79 to 82 atoms): 2,062 to 3,869 s each on 32 vCPUs (AMD EPYC).", "the guest's vibrations by finite differences, in r²SCAN+rVV10, in VASP (3 atoms): 719 s on 8 vCPUs (AMD EPYC).", "single points in VASP, with any trials of other spin states, by r²SCAN+rVV10, rev-vdW-DF2, RPBE+D3(0) (3 atoms): 444 s on 8 vCPUs (AMD EPYC).", "single points in VASP, with any trials of other spin states, by r²SCAN+rVV10, HSE06+D3(BJ) (3 atoms): 314 s on 8 vCPUs (AMD EPYC).", "single points in VASP, with any trials of other spin states, by r²SCAN+rVV10 (3 atoms): 125 s on 8 vCPUs (AMD EPYC)."]}